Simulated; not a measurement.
{"formula": "SrPd2Si2", "space_group": "I4/mmm", "property": "surface energy and work function", "of": {"face": "(1 0 1)", "termination": "half a plane of Sr, with Pd at 0.99 Å beneath it as cut"}, "method": {"name": "r²SCAN on a slab", "program": "dft", "known_error": "In our r²SCAN tests, work functions were 0.2 eV too low on average and up to 0.7 (37 faces of 16 crystals), and five elements' mean surface energies within 21% of measurement; compounds' are untested."}, "notes": ["The surface stress is rough: in our test on one face of a metal, it went from 0.8 to 1.9 N/m with the mesh and the thickness.", "The cut leaves half of one plane on each side, and a face that ends in a whole plane can have very different values.", "The cut breaks 17.1 Sr–Pd (3.29 Å), 17.1 Sr–Si (3.30 Å), 8.6 Pd–Pd (3.05 Å) and 8.6 Pd–Si (2.48 Å) bonds per nm², for the two new faces together.", "The slab is bare and stoichiometric. A learned potential (PET-OMat) chose its cut and starting positions, from which r²SCAN relaxed it. A reconstruction may have been missed, and no other thickness was tried."], "values": {"surface_energy_J_per_m2": 1.09, "work_function_eV": 2.43, "tensile_surface_stress_averaged_over_directions_N_per_m": 1.2, "outer_atoms_move_out_from_slab_middle_A": {"Sr": -0.08}}, "structure": {"cell": {"a": 4.313, "c": 9.949}, "sites": [["Sr", "2a", 0, 0, 0], ["Pd", "4d", 0, 0.5, 0.25], ["Si", "4e", 0, 0, 0.3733]], "relaxed_in": "r²SCAN", "starting_structure": "a calculated one from the Materials Project", "slab": {"atoms": 40, "thickness_A": 15.8, "surface_cell": {"a": 5.84, "b": 8.44, "gamma": 108.3}}}, "ground_state": {"method": "r²SCAN", "program": "dft", "energy_above_hull_meV_per_atom": 0, "magnetic_order": "none"}, "notes_on_the_results": {"notes": ["Another cut of this face gives 1.17 J/m², as the mean of its two sides."]}, "run_times": {"this_property": ["The learned potential PET-OMat, first guess at the structure, which DFT may not use (5 atoms): 11 s on 4 vCPUs (AMD EPYC).", "The learned potential PET-OMat, screening and relaxations of candidate slabs, 3 runs (at most 112 atoms): from 25 s (1 face) to 2.6 min (13 faces) on 16 vCPUs, summing to 3.5 min.", "r²SCAN relaxation in a fixed cell, 5 runs (cell with vacuum): from 13 s (15 atoms, 81 k-points, 4 steps) to 59 s (40 atoms, 35 k-points, 5 steps) on 16 vCPUs (AMD EPYC), summing to 3.4 min.", "r²SCAN single point, 6 runs: from 18 s (10 atoms, 1,134 k-points) to 94 s (40 atoms, 70 k-points, cell with vacuum) on 16 vCPUs (AMD EPYC), summing to 4.9 min.", "r²SCAN single point, 4 runs: from 34 s (5 atoms, 2,366 k-points) to 60 s (5 atoms, 2,275 k-points) on 4 vCPUs (AMD EPYC), summing to 2.9 min.", "Together these used 3.4 vCPU-hours.", "These runs were for 5 cuts of its faces together."]}}